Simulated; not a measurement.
{"formula": "C4H8AgNO3S2", "space_group": "P2_1/c", "property": "spin–orbit splittings at the band edges", "method": {"name": "r²SCAN with spin–orbit coupling", "program": "dft", "known_error": "In our tests on 11 semiconductors with no atom heavier than tellurium, r²SCAN's split-off energies were typically 5% under the measured ones (in Carrier and Wei, arXiv:cond-mat/0403409), while its gaps are usually too narrow, and its spin splittings have had only one test against measurement (Sakano et al., arXiv:1205.3005)."}, "notes": ["The bands, and so the gap, were made self-consistent with spin–orbit coupling, with no atom moved.", "The crystal has an inversion, which with time reversal keeps every level twofold, so no band's spins are split.", "The remaining notes are on the crystal's structure and ground state.", "r²SCAN+rVV10 puts Cu's and Ag's filled d levels too high, so such a compound's gap is typically 0.6 to 1.1 eV too narrow, and can close."], "structure": {"cell": {"a": 6.729, "b": 7.774, "c": 17.143, "beta": 113.03}, "sites": [["Ag", "4e", 0.2166, 0.0128, 0.0027], ["C", "4e", 0.0162, 0.1716, 0.3552], ["C", "4e", 0.1448, 0.6327, 0.1053], ["C", "4e", 0.1774, 0.5093, 0.6985], ["C", "4e", 0.3655, 0.7112, 0.1537], ["O", "4e", 0.1857, 0.7168, 0.8738], ["O", "4e", 0.4678, 0.7168, 0.4867], ["O", "4e", 0.4916, 0.1643, 0.6209], ["N", "4e", 0.3864, 0.7201, 0.9124], ["H", "4e", 0.0457, 0.6286, 0.2108], ["H", "4e", 0.0822, 0.6746, 0.0389], ["H", "4e", 0.1702, 0.108, 0.3897], ["H", "4e", 0.1544, 0.1298, 0.1963], ["H", "4e", 0.1655, 0.493, 0.1059], ["H", "4e", 0.2443, 0.556, 0.7639], ["H", "4e", 0.428, 0.6729, 0.2204], ["H", "4e", 0.4795, 0.6721, 0.1263], ["S", "4e", 0.0861, 0.1027, 0.8552], ["S", "4e", 0.3714, 0.5553, 0.6529]], "relaxed_in": "r²SCAN+rVV10", "starting_structure": "a measured one from the Crystallography Open Database"}, "values": {"r²SCAN_gap_without_the_coupling_eV": 2.92, "r²SCAN_gap_with_the_coupling_eV": 2.91, "valence_top_at": "Γ", "conduction_bottom_at": "Γ", "valence_spin_splitting_meV": 0, "valence_spin_splitting_coefficient_α_eV_Å": 0, "conduction_spin_splitting_meV": 0, "conduction_spin_splitting_coefficient_α_eV_Å": 0}, "ground_state": {"method": "r²SCAN+rVV10", "program": "dft", "energy_above_hull_meV_per_atom": 391, "magnetic_order": "none"}, "notes_on_the_results": {"notes": ["Without the coupling, neither edge is a threefold level that lies clear of the other bands, so no split-off energy is given."]}, "run_times": {"this_property": ["r²SCAN single point, 2 runs (76 atoms): 8 s (12 k-points) and 18 s (48 k-points) on 16 vCPUs (AMD EPYC).", "r²SCAN single point with band energies, 2 runs (76 atoms, 12 k-points): 10 s (bands at 5 k-points) and 20 s (bands at 26 k-points) on 16 vCPUs (AMD EPYC).", "r²SCAN+SOC single point with band energies (76 atoms, 12 k-points, with a search for the band edges over many further k-points): 39 s on 16 vCPUs (AMD EPYC).", "Together these used 25 vCPU-minutes."]}}